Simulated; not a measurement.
{"material": "amorphous Ta₅₈Bi₁₉Ti₁₆Ba₇ oxide", "nominal_atomic_percent": {"Ba": 2.24, "Bi": 6.08, "O": 68.0, "Ta": 18.56, "Ti": 5.12}, "how_its_cells_were_made": "The learned potential PET-MAD-S 1.6 cooled 6 melts of about 97 atoms (starting temperature 3900 to 4500 K) at 86 to 99 K/ps, with its pressure corrected to DFT's, to 45% of their starting temperature, and then to 300 K in a few ps. VASP, in r²SCAN+rVV10 without spin, then relaxed each glass's atoms and volume at 0 K. Springs kept the hot anions from pairing. So fast a quench leaves more disorder than a real glass has, and the composition may really crystallise or unmix.", "cell": "Number 5 of 6. One cell's values scatter about the glass's.", "atoms_in_the_cell": {"Ba": 2, "Bi": 6, "O": 66, "Ta": 18, "Ti": 5}, "structure": {"method": "A learned potential's quench, last relaxed in r²SCAN+rVV10 by our DFT code.", "cubic_cell_side_angstrom": 11.182, "positions_angstrom": {"Ba": [[6.04, 10.02, 0.4], [4.33, 9.31, 7.75]], "Bi": [[4.8, 4.23, 2.72], [9.54, 1.16, 0.09], [10.96, 2.73, 7.96], [3.33, 8.38, 3.88], [5.94, 5.04, 7.57], [9.31, 0.14, 5.71]], "O": [[5.12, 7.9, 5.03], [3.5, 6.91, 2.32], [8.37, 5.49, 0.38], [10.65, 4.59, 9.51], [2.45, 10.09, 6.25], [0.51, 0.98, 9.72], [9.96, 2.15, 5.41], [3.38, 1.41, 8.65], [10.26, 4.7, 2.16], [1.46, 1.72, 6.75], [7.52, 1.15, 6.81], [2.54, 2.85, 10.83], [6.78, 7.7, 10.87], [8.73, 3.23, 11.1], [1.8, 5.91, 10.06], [2.15, 10.3, 9.4], [9.14, 4.64, 4.67], [10.85, 4.45, 6.7], [6.09, 5.58, 1.06], [5.95, 11.01, 9.06], [6.35, 2.62, 10.01], [3.91, 0.41, 0.08], [9.7, 6.6, 7.98], [2.4, 0.25, 3.59], [4.04, 4.16, 8.37], [6.53, 5.1, 9.64], [10.63, 6.63, 10.98], [1.61, 0.86, 1.18], [10.43, 9.88, 10.66], [8.09, 4.32, 7.35], [7.39, 0.77, 4.31], [2.67, 4.16, 5.96], [1.33, 6.24, 7.5], [5.43, 2.4, 7.23], [0.75, 2.46, 3.08], [0.01, 3.04, 0.45], [7.76, 6.82, 5.9], [6.34, 7.91, 2.59], [0.41, 8.34, 8.89], [2.3, 6.73, 4.86], [10.64, 6.65, 5.31], [11.15, 9.95, 2.05], [10.96, 7.37, 2.53], [1.48, 8.08, 0.54], [8.4, 3.03, 2.89], [8.86, 8.33, 1.08], [10.47, 10.84, 7.59], [1.72, 3.5, 8.41], [3.7, 1.55, 5.66], [8.52, 1.01, 9.39], [0.4, 4.62, 4.17], [3.36, 2.49, 2.2], [5.21, 6.94, 8.48], [8.38, 6.62, 3.16], [5.39, 0.57, 2.43], [1.99, 4.93, 1.39], [3.74, 9.73, 2.01], [5.38, 10.77, 5.78], [6.16, 3.1, 1.47], [9.94, 1.15, 2.91], [0.28, 11.13, 4.76], [7.72, 0.71, 1.21], [5.99, 5.35, 4.24], [4.03, 5.3, 10.86], [5.7, 2.6, 4.05], [4.09, 7.84, 10.86]], "Ta": [[2.45, 0.89, 10.15], [0.22, 10.22, 9.08], [1.27, 5.49, 5.7], [0.14, 6.47, 8.94], [7.49, 6.98, 1.35], [10.1, 4.68, 0.2], [3.21, 2.73, 7.14], [7.05, 1.71, 2.68], [9.17, 5.52, 6.46], [10.09, 3.14, 3.78], [2.82, 6.77, 0.59], [0.46, 0.36, 2.88], [6.64, 7.01, 4.35], [1.68, 3.12, 1.48], [6.82, 1.36, 8.68], [3.58, 0.38, 2.01], [5.86, 1.28, 5.58], [10.77, 8.38, 0.93]], "Ti": [[5.42, 6.6, 10.25], [2.8, 4.38, 9.73], [2.05, 0.38, 5.52], [6.95, 4.0, 11.14], [10.21, 6.09, 3.59]]}}, "density": {"method": "The volume that VASP's r²SCAN+rVV10 gave after the learned potential's quench.", "known_error": "It was 4% from the measured density (root mean square) in 45 oxide glasses and dense films.", "g_per_cm3": 7.22}, "thermal_conductivity": {"method": "Calculated by the harmonic theory of Allen and Feldman, in r²SCAN+rVV10 without spin, by our plane-wave PAW DFT code. That relaxed the cell's atoms again at its volume, to 0.003 eV/Å, and found its force constants by perturbation theory, at 500 eV and Γ. They were interpolated to 4×4×4 wavevectors, with the long-ranged forces of the Born charges. A mode's diffusivity sums its couplings to the others by the heat flux, and we gave that sum's delta function a Gaussian's standard deviation of 1.1 meV, which is four spacings of the lower half of the modes. The modes have Bose–Einstein statistics, and the structure is frozen at every temperature. Anharmonicity, the long free paths of sound waves, any electrons' heat and a film's interfaces are left out.", "known_error": "It usually reads low, and it failed its check on films. For about 55 bulk oxide glasses at room temperature, it gave a median 0.8 of the measured value, and 0.65 to 1.1 for eight in ten. About a quarter of those were measured as diffusivities, which we multiplied by our own heat capacities. For 19 oxide and nitride films the median was 0.8 too, but that range was 0.5 to 1.6, and it predicted the changes between one laboratory's films no better than assuming none. In–Zn and In–Ga–Zn oxides read 0.45 to 0.75, and no oxide of Hf or Zr could be checked. Other temperatures are nearly unchecked, and the cold values can be much lower still, as Si₃N₄'s was at 100 K.", "at_300_k_w_per_m_k": 0.603, "along_x_y_and_z_at_300_k_w_per_m_k": [0.621, 0.538, 0.65], "by_temperature_w_per_m_k": {"100 K": 0.304, "150 K": 0.413, "200 K": 0.496, "250 K": 0.557, "300 K": 0.603, "400 K": 0.662, "500 K": 0.695, "600 K": 0.716}}, "dielectric_response": {"method": "Perturbation theory in r²SCAN+rVV10 by our DFT code, on a shifted 2×2×2 mesh, with the ions' part from the harmonic modes at Γ. One soft mode can dominate that part in a cell.", "known_error": "These weren't themselves checked against measurements. In 356 oxide cells both constants were a median 2% above those of a method in VASP, whose static constant erred by about 25% against measured oxides. That one was 1.6 to 1.8 times too high for five of nine films with much La or Zr, and only 0.4 to 0.6 of the four highest measured constants, those of Nb₂O₅, SrTa₂O₆, LaLuO₃ and a bismuth borate.", "electronic_dielectric_constant": 4.46, "static_dielectric_constant": 23.1, "mean_born_charges_e": {"Ba": 3.12, "Bi": 4.5, "O": -2.53, "Ta": 6.12, "Ti": 4.67}}, "run_times": ["r²SCAN+rVV10 relaxation, perturbation theory with a field and Allen–Feldman sums in our DFT code (97 atoms): 673 s on 16 vCPUs (AMD EPYC)."]}